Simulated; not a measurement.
{"formula": "SrCuNpSe4", "space_group": "P2_1/m", "property": "relaxed structure and formation energy", "method": {"name": "r²SCAN", "program": "dft", "known_error": "On compounds of Pa to Cm in our tests, with or without rVV10, it missed over 50 measured formation enthalpies by 0.07 to 0.08 eV per atom and 147 volumes by 2.2% on average."}, "notes": ["A learned potential took the relaxation's first steps, and DFT finished it. No distortion of lower symmetry was looked for, except any that an order of spins or orbitals brings, so the crystal may be unstable against one.", "The values with spin–orbit coupling rest on a further run, with no atom moved and the spins started along c. All the others leave it out. With Pa to Cm we haven't tested the coupling's effect on the formation energy against measurement, and it can differ much between functionals and between programs.", "The hull is built from a list of measured and predicted phases of these elements, in the same method. Most of those were relaxed by a learned potential and then loosely by DFT, which in a few left the potential's cell as it was.", "In our tests the cohesive energies of 22 transition metals missed by 0.4 eV per atom on average, and a compound carries its elements' errors in proportion.", "In our tests the cohesive energies of Th to Cm missed by up to 1 eV per atom.", "The states at the Fermi level are averaged over about 0.1 eV.", "A label such as Se1 counts that element's sites, in the structure's order.", "Our list of phases has no other structure of this formula, so none was compared.", "A partly filled 5f shell has several states in r²SCAN, and a calculation can end in one that is up to 0.1 eV per atom above the lowest, with another gap and another ranking of the magnetic orders.", "The moments on neptunium are the spins alone, without the orbital moment, which opposes the spin and is usually as large or larger. The real moments on neptunium, and their order, may be quite different, or they may vanish.", "Neptunium has no stable isotope, so this crystal is radioactive.", "r²SCAN puts the filled 5f levels of neptunium too high and the empty ones too low, which can close a gap, and then makes its magnetic order unreliable.", "r²SCAN can give a metal moments that are too large, or that the real one lacks, and can choose the wrong order."], "caution": "Some of these results are doubtful; see the notes after them.", "values": {"formation_energy_eV_per_atom": -1.441, "energy_above_hull_meV_per_atom": 21, "cohesive_energy_eV_per_atom": 4.32, "band_gap_eV": 0.0, "states_at_fermi_level_per_eV_per_atom": 0.4, "unenhanced_sommerfeld_coefficient_mJ_per_K2_per_mol_of_atoms": 0.95, "density_g_per_cm3": 6.77, "volume_Å3_per_atom": 24.68, "magnetic_order": "ferromagnetic", "kind_of_order_is_decided_in_this_method": false, "net_moment_μB_per_formula_unit": 3.44, "formation_energy_with_spin_orbit_eV_per_atom": -1.421, "band_gap_with_spin_orbit_eV": 0.0, "states_at_fermi_level_with_spin_orbit_per_eV_per_atom": 0.43, "dimensions_of_bonding": 3, "is_polar": false, "nearest_neighbours_Å": {"Cu–Se": 2.36, "Np–Se": 2.87, "Sr–Se": 3.08}, "neighbours": {"Sr": "8 Se at 3.08 to 3.35 Å", "Cu": "4 Se (1 at 2.36, 1 at 2.37 and 2 at 2.39 Å) and 1 Np at 3.27 Å [CuSe₄, with angles of 78, 109, 118 and 119°]", "Np": "8 Se at 2.87 to 3.14 Å and 1 Cu at 3.27 Å", "Se1": "1 Cu at 2.37 Å, 3 Np (1 at 2.93 and 2 at 3.06 Å) and 1 Sr at 3.16 Å", "Se2": "1 Cu at 2.36 Å, 1 Np at 2.87 Å and 3 Sr (1 at 3.08 and 2 at 3.12 Å)", "Se3": "1 Cu at 2.39 Å, 1 Se at 2.77 Å, 2 Np at 3.07 and 3.14 Å and 2 Sr at 3.28 and 3.35 Å"}, "shortest_distances_of_other_pairs_Å": {"Sr–Cu": 3.62}, "lowest_mixture_of_other_formulas": [{"formula": "NpSe2", "space_group": "Pbcm", "share_of_atoms": 0.429, "formation_energy_eV_per_atom": -1.69, "structure_is_by_analogy": true}, {"formula": "CuSe", "space_group": "P-3m1", "share_of_atoms": 0.286, "formation_energy_eV_per_atom": -0.203, "structure_is_from": "our own calculations"}, {"formula": "SrSe", "space_group": "Fm-3m", "share_of_atoms": 0.286, "formation_energy_eV_per_atom": -2.376, "structure_is_from": "the Materials Project"}], "energy_above_that_mixture_meV_per_atom": 21}, "structure": {"cell": {"a": 7.213, "b": 5.771, "c": 8.681, "beta": 106.97}, "sites": [["Sr", "2e", 0.2325, 0.25, 0.435], ["Cu", "2e", 0.7538, 0.25, 0.814], ["Np", "2e", 0.2272, 0.25, 0.9348], ["Se", "2e", 0.9194, 0.25, 0.093], ["Se", "2e", 0.9354, 0.25, 0.6279], ["Se", "4f", 0.4848, 0.5101, 0.7658]], "relaxed_in": "r²SCAN", "before_relaxation": {"source": "a calculated one from the Alexandria database", "space_group": "P2_1/m", "cell": {"a": 7.11, "b": 5.808, "c": 8.71, "beta": 107.41}, "sites": [["Sr", "2e", 0.2367, 0.25, 0.4352], ["Cu", "2e", 0.7556, 0.25, 0.8149], ["Np", "2e", 0.232, 0.25, 0.9389], ["Se", "2e", 0.9237, 0.25, 0.0946], ["Se", "2e", 0.9415, 0.25, 0.6305], ["Se", "4f", 0.4797, 0.5104, 0.7707]]}}, "notes_on_the_results": {"notes": ["Through its 8 Se, Sr shares faces with 2 Np, edges with 4 Sr, 3 Cu and 2 Np, and corners with 2 Sr, 2 Cu and 4 Np. Through its 4 Se, Cu shares edges with 3 Sr and 4 Np, and corners with 2 Sr. Through its 8 Se, Np shares faces with 2 Sr, edges with 2 Sr, 4 Cu and 4 Np, and corners with 4 Sr and 2 Np.", "The formation energy is relative to fcc Sr (ferromagnetic in r²SCAN, unlike the real metal; the moments lower that metal by about 8 meV per Sr atom), fcc Cu, α-Np and trigonal Se.", "The magnetic order is undecided, since an order that lay near or below parallel spins in rougher runs has no final run on this structure.", "A distortion to a lower symmetry strains the crystal by up to 0.3% and shifts atoms by up to 0.03 Å, which is averaged out in the structure that is given. Before that averaging, Np has 8 Se at 2.87 to 3.14 Å."]}, "run_times": {"relaxation_and_ground_state": ["The learned potential PET-OMat, first guess at the structure, which DFT may not use (14 atoms): 9 s on 4 vCPUs (AMD EPYC).", "r²SCAN single point (14 atoms, 36 k-points, spin-polarised): 3.0 min on 4 vCPUs (Intel Xeon).", "r²SCAN single point, 18 runs (spin-polarised): from 53 s (14 atoms, 150 k-points, light settings) to 22 min (14 atoms, 294 k-points) on 16 vCPUs (Intel Xeon), summing to 1.7 h.", "r²SCAN single point (28 atoms, 72 k-points, spin-polarised, light settings): 18 min on 32 vCPUs (Intel Xeon).", "r²SCAN relaxation, 5 runs (spin-polarised): from 8.2 min (14 atoms, 120 k-points, 7 steps) to 1.8 h (28 atoms, 64 k-points, 9 steps) on 16 vCPUs, summing to 3.6 h.", "r²SCAN single point with band energies (14 atoms, 294 k-points, bands at 358 k-points, spin-polarised): 15 min on 16 vCPUs (Intel Xeon).", "r²SCAN single point with density of states (14 atoms, 60 k-points, 480-point k-mesh for the density of states, spin-polarised): 10 min on 16 vCPUs (Intel Xeon).", "r²SCAN+SOC single point with density of states (14 atoms, 60 k-points, 480-point k-mesh for the density of states): 70 min on 16 vCPUs (Intel Xeon).", "Together these used 119 vCPU-hours."]}}